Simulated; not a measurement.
{"layers_of": "W", "formula": "W", "series": "Only the coverage changes.", "face": "tetragonal WSi₂(112)", "about": "Part of a network of reactions for the thermal atomic layer deposition of WSi2 on itself. The slab was cut from the crystal at rev-vdW-DF2's lattice (a = 3.226, c = 7.858 Å), and is 8.4 Å thick, with its lowest 57% of atoms held and Si outermost. In rev-vdW-DF2 it had the lowest surface energy of 19 endings of 9 low-index faces that aren't polar, each in its smallest cell, at chemical potentials midway between those of the film's equilibria with its two neighbouring solids. In rev-vdW-DF2's tests of this slab with Cl, CO and an adatom, a finer k-mesh than the energies' moved an energy of adsorption by up to 0.005 eV (0.3%), a wider cell (where the site was the same) by 0.04 eV (2.4%), and more held layers by 0.09 eV (5.5%), where the percentages are of those energies' mean size. Its outer atoms shift off their symmetric places, in patterns that lie within 0.02 eV a cell of one another. The film is taken to be this form of the crystal, though it may grow in another, or be amorphous.", "method": "Plane-wave PAW DFT in our DFT code. rev-vdW-DF2 made the structures and vibrations, from starts that learned potentials proposed, and r²SCAN+rVV10, optB88-vdW and RPBE are single points on those structures. optB88-vdW is close kin to rev-vdW-DF2, so their agreement shows little. RPBE has no dispersion, so it binds large fragments too weakly, to the slab and to each other. A star marks what is adsorbed. Energies are electronic, with no zero-point energy unless they say so. PET-MAD ran with D3 dispersion. The slab is W24Si60, with its lowest 48 atoms held, in a cell of 1.24 nm² by 25 Å, with a dipole correction. Its k-mesh is 2×2 shifted for structures and 3×3 for energies, which are extrapolated from a Gaussian smearing of 0.2 eV. Each energy had a search for lower electronic states. rev-vdW-DF2's also tested for a magnet, and the other methods have spin only where it found one. Each layer is the lowest that was found with every copy whole and touching the slab, and with no atom of the slab over about 1.8 Å from its site. It has to repeat with the cell, so an order that doesn't fit is missed. Copies may not come within bonding distance, of about 1.25 single bonds, except by metal, Si or B atoms, or as bare P. Nothing here tests a layer against breaking up, or against a compound of the film.", "known_errors": ["Against 9 binding energies of H, O and small molecules on Ru, Rh and Ir, derived from measurements, the mean absolute error was 0.33 eV (29% of the mean size) in rev-vdW-DF2, 0.49 (43%) in r²SCAN+rVV10, 0.33 (29%) in optB88-vdW and 0.29 (25%) in RPBE. In rev-vdW-DF2, all of them were too strong. RPBE's error is mostly that of NH₃ and two alkanes, which it binds too weakly or not at all. In rev-vdW-DF2, 7 differences between them of over 0.2 eV (0.61 on average) were 25% off, and 100% had the right sign. So rev-vdW-DF2 missed our pass mark (0.2 eV and 25%, with differences under 50% off and 85% right in sign). Trends between faces are barely tested. No measured case had a halogen, a precursor or a large ligand, or was on Mo or a compound.", "Against the 7 densest layers seen in vacuum on Ru and Rh, the mean absolute error was 0.10 of a layer (17% of the mean size) in rev-vdW-DF2, 0.14 (23%) in r²SCAN+rVV10, 0.10 (17%) in optB88-vdW and 0.08 (14%) in RPBE. Ours end where one more molecule binds by under 30 kT, partly at assumed temperatures, and Cl's and Br's were 56% and 31% too dense in rev-vdW-DF2, though slow sticking may limit the measured ones. Against 2 measured falls of binding with coverage on Ru, the mean absolute error was 0.18 eV (41% of the mean size) in rev-vdW-DF2, 0.15 (34%) in r²SCAN+rVV10, 0.18 (40%) in optB88-vdW and 0.07 (16%) in RPBE. So rev-vdW-DF2 met our pass mark (20% in the layers, and 0.2 eV and 50% in the falls). No measured case was of a large ligand, or on Mo or a compound.", "For 42 random fragments and faces, a search twice as long from another seed differed by 0.010 eV a copy on average over 216 counts (4% of their mean change with coverage), and 0.24 at worst, where no atom of the slab had moved by over 0.8 Å. Where one had, it was 0.037 eV a copy on average over 69 counts (11% of their mean change with coverage), and 0.23 at worst.", "In 54 random cases with no spin in the narrower cells, VASP's r²SCAN+rVV10 gave the changes in a copy's mean energy with coverage within 0.011 eV of this program's on average (2.4% of their mean size), and 0.05 eV at worst."], "search": "At each count the learned potential PET-MAD began 64 to 80 relaxations, of ordered and random arrangements and of changes to the lowest. Another learned potential also ranked the lowest, with short anneals. DFT relaxed up to 4 of each count, and a lower one may exist.", "reaction": "W(solid) → W*", "how_to_read": "A further copy's energy is the mean for those added since the row before. Structures have z from the clean slab's highest atom. Only the last listed copy vibrates, with everything else still, and it needn't be a typical one.", "clean_face_in_rev-vdW-DF2": {"sides_Å": [[12.88, 0.0], [-3.26, 9.66]], "repeats_of_its_smallest_cell": 6, "work_function_eV": 4.63, "highest_atoms_Å": "Si 4.67 4.68 -1.62; Si 7.90 1.46 -1.62; Si 11.11 4.68 -1.62; Si 1.46 1.46 -1.62; Si 1.44 7.89 -1.62; Si 7.88 7.90 -1.62; W 7.12 3.92 -1.21; W 10.36 0.70 -1.21; W 0.68 3.92 -1.21; W 3.92 0.70 -1.21; W 3.89 7.14 -1.21; W 10.33 7.14 -1.21; Si 6.29 6.27 -0.50; Si 9.53 3.05 -0.50; Si -0.15 6.27 -0.50; Si 3.09 3.05 -0.50; Si 3.06 9.49 -0.50; Si 9.50 9.49 -0.50; Si 5.70 2.22 0.00; Si 5.67 8.66 0.00; Si 12.14 2.22 0.00; Si -0.76 8.66 0.00; Si 2.47 5.44 0.00; Si 8.91 5.44 0.00"}, "layers": [{"copies": 1, "per_nm²": 0.8, "each_further_copy_eV": {"rev-vdW-DF2": 1.45, "r²SCAN+rVV10": 1.53, "optB88-vdW": 1.44, "RPBE": 1.31, "range": "0.22 eV, 15% of their mean size (0.09 eV without RPBE)", "signs": "agree"}, "in_rev-vdW-DF2": {"copies_by_their_bonds": {"W to 5 Si and 2 W": 1}, "bonds_to_the_slab_Å": {"W–Si": "2.44 to 2.51", "W–W": "3.16 to 3.17"}, "mean_bader_charge_e": -0.07, "work_function_eV": 4.47, "largest_move_of_a_slab_atom_Å": 0.3, "the_last_copy's_wavenumbers_cm-1": "118 138 160", "structure_Å": "W 7.85 7.87 0.61"}}, {"copies": 6, "per_nm²": 4.8, "each_further_copy_eV": {"rev-vdW-DF2": 1.11, "r²SCAN+rVV10": 1.21, "optB88-vdW": 1.09, "RPBE": 1.04, "range": "0.17 eV, 15% of their mean size (0.12 eV without RPBE)", "signs": "agree"}, "mean_of_all_copies_eV": {"rev-vdW-DF2": 1.17, "r²SCAN+rVV10": 1.26, "optB88-vdW": 1.15, "RPBE": 1.08}, "in_rev-vdW-DF2": {"copies_by_their_bonds": {"W to 5 Si and 2 W": 4, "W to 4 Si and 1 W": 2}, "bonds_to_the_slab_Å": {"W–Si": "2.44 to 3.19", "W–W": "2.50 to 3.20"}, "to_the_nearest_other_copy_Å": "2.56 to 4.00", "contacts_of_bonding_length_between_copies": {"W–W": 4}, "mean_bader_charge_e": 0.02, "work_function_eV": 4.44, "largest_move_of_a_slab_atom_Å": 0.47, "the_last_copy_is_bonded": "W to 5 Si and 2 W", "the_last_copy's_wavenumbers_cm-1": "133 137 163", "structure_Å": "W 8.02 1.47 0.64; W 7.95 8.01 0.65; W 11.06 4.79 0.68; W 10.36 0.71 1.37; W 10.41 7.23 1.29; W 1.51 1.45 0.62"}}, {"copies": 8, "per_nm²": 6.4, "mean_of_all_copies_eV": {"rev-vdW-DF2": 1.1, "r²SCAN+rVV10": 1.2, "optB88-vdW": 1.07, "RPBE": 1.03}, "in_rev-vdW-DF2": {"copies_by_their_bonds": {"W to 5 Si and 2 W": 5, "W to 4 Si and 1 W": 2, "W to 2 Si and 1 W": 1}, "bonds_to_the_slab_Å": {"W–Si": "2.46 to 3.14", "W–W": "2.46 to 3.19"}, "to_the_nearest_other_copy_Å": "2.53 to 3.89", "contacts_of_bonding_length_between_copies": {"W–W": 6}, "mean_bader_charge_e": 0.04, "work_function_eV": 4.51, "largest_move_of_a_slab_atom_Å": 1.15, "the_last_copy_is_bonded": "W to 2 Si and 1 W", "the_last_copy's_wavenumbers_cm-1": "120 136 160", "structure_Å": "W 10.54 0.88 1.23; W 7.84 8.03 0.70; W 4.70 4.75 0.64; W 11.18 4.68 0.65; W 1.53 7.89 0.64; W 7.15 3.99 1.34; W 7.99 1.58 0.70; W 3.73 6.97 1.49"}}, {"copies": 10, "per_nm²": 8.0, "mean_of_all_copies_eV": {"rev-vdW-DF2": 1.02, "r²SCAN+rVV10": 1.13, "optB88-vdW": 0.96, "RPBE": 0.96}, "in_rev-vdW-DF2": {"copies_by_their_bonds": {"W to 5 Si and 2 W": 5, "W to 4 Si and 1 W": 3, "W to 3 Si and 1 W": 1, "W to 3 Si": 1}, "bonds_to_the_slab_Å": {"W–Si": "2.40 to 2.99", "W–W": "2.45 to 3.43"}, "to_the_nearest_other_copy_Å": "2.61 to 2.88", "contacts_of_bonding_length_between_copies": {"W–W": 13}, "mean_bader_charge_e": 0.12, "work_function_eV": 4.74, "largest_move_of_a_slab_atom_Å": 1.51, "the_last_copy_is_bonded": "W to 3 Si", "the_last_copy's_wavenumbers_cm-1": "102 107 158", "structure_Å": "W 7.35 4.08 1.23; W -1.74 7.39 1.19; W 8.29 8.07 0.86; W 11.35 4.38 0.70; W 4.76 4.82 0.70; W 7.95 1.53 0.74; W 10.86 1.57 1.10; W 4.01 7.65 1.15; W 1.33 8.00 0.66; W 13.18 0.21 1.81"}}, {"copies": 12, "per_nm²": 9.6, "mean_of_all_copies_eV": {"rev-vdW-DF2": 0.98, "r²SCAN+rVV10": 1.02, "optB88-vdW": 0.95, "RPBE": 0.93}, "in_rev-vdW-DF2": {"copies_by_their_bonds": {"W to 3 Si and 1 W": 6, "W to 5 Si and 2 W": 6}, "bonds_to_the_slab_Å": {"W–Si": "2.43 to 2.62", "W–W": "3.04 to 3.18"}, "to_the_nearest_other_copy_Å": "2.46 to 2.67", "contacts_of_bonding_length_between_copies": {"W–W": 15}, "mean_bader_charge_e": 0.07, "work_function_eV": 4.69, "largest_move_of_a_slab_atom_Å": 1.66, "the_last_copy_is_bonded": "W to 5 Si and 2 W", "the_last_copy's_wavenumbers_cm-1": "139 142 167", "structure_Å": "W 2.33 3.83 1.55; W 8.75 10.27 1.55; W 3.79 8.78 1.54; W 5.54 7.05 1.55; W 0.59 5.57 1.54; W 10.26 2.35 1.54; W 1.59 1.43 0.67; W 8.01 7.87 0.67; W 1.39 8.04 0.67; W 4.80 4.65 0.67; W 11.06 4.82 0.67; W 7.86 1.60 0.67"}}, {"copies": 16, "per_nm²": 12.9, "mean_of_all_copies_eV": {"rev-vdW-DF2": 1.02, "r²SCAN+rVV10": 1.11, "optB88-vdW": 1.0, "RPBE": 0.97}, "in_rev-vdW-DF2": {"copies_by_their_bonds": {"W to 3 Si and 1 W": 4, "W to 5 Si and 2 W": 4, "W to 1 Si": 3, "W to 5 Si and 1 W": 2, "W to 2 Si and 1 W": 2, "W to 2 Si": 1}, "bonds_to_the_slab_Å": {"W–Si": "2.42 to 3.00", "W–W": "2.58 to 3.39"}, "to_the_nearest_other_copy_Å": "2.48 to 2.67", "contacts_of_bonding_length_between_copies": {"W–W": 36}, "mean_bader_charge_e": 0.05, "work_function_eV": 4.57, "largest_move_of_a_slab_atom_Å": 1.54, "the_last_copy_is_bonded": "W to 3 Si and 1 W", "the_last_copy's_wavenumbers_cm-1": "90 114 164", "structure_Å": "W 9.86 3.00 2.25; W 3.76 1.32 1.26; W 12.61 3.10 2.35; W 11.08 4.74 0.69; W 8.00 7.79 0.85; W 4.65 4.57 0.80; W 1.18 8.12 0.85; W 2.17 3.81 1.65; W -0.64 9.03 2.48; W 1.14 1.44 0.98; W 0.42 5.68 1.75; W 10.68 7.21 1.49; W 8.18 1.59 0.80; W 10.78 0.66 1.55; W 9.04 5.52 2.52; W 7.17 4.18 1.59"}}, {"copies": 18, "per_nm²": 14.5, "mean_of_all_copies_eV": {"rev-vdW-DF2": 1.0, "r²SCAN+rVV10": 1.11, "optB88-vdW": 0.98, "RPBE": 0.95}, "in_rev-vdW-DF2": {"copies_by_their_bonds": {"W to 1 Si": 7, "W to 5 Si and 2 W": 4, "W to 3 Si and 1 W": 3, "W to 4 Si and 1 W": 1, "W to 5 Si and 1 W": 1, "W to 2 Si and 1 W": 1, "W to 3 Si": 1}, "bonds_to_the_slab_Å": {"W–Si": "2.37 to 3.14", "W–W": "2.64 to 3.37"}, "to_the_nearest_other_copy_Å": "2.54 to 2.73", "contacts_of_bonding_length_between_copies": {"W–W": 48}, "mean_bader_charge_e": 0.04, "work_function_eV": 4.59, "largest_move_of_a_slab_atom_Å": 1.59, "the_last_copy_is_bonded": "W to 1 Si", "the_last_copy's_wavenumbers_cm-1": "79 127 153", "structure_Å": "W -2.34 7.22 1.51; W -1.73 4.62 0.90; W 3.09 2.89 2.33; W -0.51 2.61 2.36; W 9.60 3.05 2.39; W 4.50 0.45 1.42; W 12.73 -0.02 2.44; W 4.35 4.68 0.85; W 1.53 1.40 0.86; W 7.94 7.92 0.83; W 7.82 1.62 0.90; W 10.37 0.69 1.65; W 0.31 7.04 1.88; W 1.36 4.54 1.27; W -0.87 9.31 2.70; W 6.97 4.44 1.43; W 8.99 5.51 2.62; W 5.67 2.44 2.53"}}, {"copies": 22, "per_nm²": 17.7, "mean_of_all_copies_eV": {"rev-vdW-DF2": 0.88, "r²SCAN+rVV10": 0.97, "optB88-vdW": 0.87, "RPBE": 0.84}, "in_rev-vdW-DF2": {"copies_by_their_bonds": {"W to 1 Si": 7, "W to 5 Si and 2 W": 6, "W to 2 Si": 4, "W to 2 Si and 1 W": 3, "W to 3 Si and 1 W": 2}, "bonds_to_the_slab_Å": {"W–Si": "2.43 to 3.15", "W–W": "2.77 to 3.39"}, "to_the_nearest_other_copy_Å": "2.52 to 2.70", "contacts_of_bonding_length_between_copies": {"W–W": 63}, "mean_bader_charge_e": 0.03, "work_function_eV": 4.68, "largest_move_of_a_slab_atom_Å": 0.48, "the_last_copy_is_bonded": "W to 5 Si and 2 W", "the_last_copy's_wavenumbers_cm-1": "151 168 183", "structure_Å": "W 8.01 7.87 0.80; W 4.63 9.45 2.80; W 0.37 6.41 2.33; W 10.32 0.46 1.86; W 6.92 3.77 1.89; W 8.56 5.59 2.62; W 1.44 1.46 0.83; W 9.45 3.03 2.37; W 5.55 0.48 1.92; W 7.97 1.49 0.76; W 3.63 7.28 1.86; W 6.14 6.67 2.20; W -0.41 9.24 2.38; W 2.92 4.86 2.78; W 9.77 9.37 2.38; W 0.82 3.90 1.63; W -0.90 2.17 2.70; W 3.63 2.47 1.99; W 11.11 4.59 0.96; W 4.72 4.83 0.80; W -2.23 7.06 1.65; W 1.40 7.99 0.65"}}, {"copies": 23, "per_nm²": 18.5, "each_further_copy_eV": {"rev-vdW-DF2": 0.89, "r²SCAN+rVV10": 0.81, "optB88-vdW": 0.89, "RPBE": 0.86, "range": "0.08 eV, 9% of their mean size (0.08 eV without RPBE)", "signs": "agree"}, "mean_of_all_copies_eV": {"rev-vdW-DF2": 0.88, "r²SCAN+rVV10": 0.97, "optB88-vdW": 0.87, "RPBE": 0.84}, "in_rev-vdW-DF2": {"copies_by_their_bonds": {"W to 1 Si": 8, "W to 5 Si and 2 W": 5, "W to 2 Si": 4, "W to 3 Si and 1 W": 3, "W to 2 Si and 1 W": 2, "W to 5 Si and 1 W": 1}, "bonds_to_the_slab_Å": {"W–Si": "2.47 to 3.17", "W–W": "2.82 to 3.36"}, "to_the_nearest_other_copy_Å": "2.52 to 2.68", "contacts_of_bonding_length_between_copies": {"W–W": 73}, "mean_bader_charge_e": 0.03, "work_function_eV": 4.53, "largest_move_of_a_slab_atom_Å": 0.48, "the_last_copy_is_bonded": "W to 1 Si", "the_last_copy's_wavenumbers_cm-1": "70 128 138", "structure_Å": "W 10.98 4.74 0.69; W -2.83 8.97 2.05; W 1.45 8.02 0.82; W 9.23 6.16 2.37; W 0.42 3.99 1.84; W 3.91 1.42 1.55; W 10.31 3.06 2.48; W 7.85 7.87 0.83; W 1.38 1.57 0.82; W 2.92 9.58 2.43; W 3.77 6.88 1.84; W -0.31 1.66 2.95; W 2.95 3.87 2.41; W 6.53 6.10 2.34; W 7.85 3.87 1.60; W 10.49 0.61 1.71; W 4.85 4.63 0.83; W 5.42 8.57 2.73; W 5.84 2.63 2.68; W 7.98 1.30 1.00; W -0.91 6.84 1.91; W 1.46 6.19 2.90; W -0.20 9.08 2.84"}}, {"copies": 24, "per_nm²": 19.3, "each_further_copy_eV": {"rev-vdW-DF2": 2.23, "r²SCAN+rVV10": 2.21, "optB88-vdW": 2.37, "RPBE": 2.79, "range": "0.58 eV, 24% of their mean size (0.16 eV without RPBE)", "signs": "agree"}, "mean_of_all_copies_eV": {"rev-vdW-DF2": 0.93, "r²SCAN+rVV10": 1.02, "optB88-vdW": 0.93, "RPBE": 0.92}, "in_rev-vdW-DF2": {"copies_by_their_bonds": {"W to 1 Si": 12, "W to 5 Si and 2 W": 6, "W to 2 Si and 1 W": 6}, "bonds_to_the_slab_Å": {"W–Si": "2.59 to 2.72", "W–W": "2.78 to 3.22"}, "to_the_nearest_other_copy_Å": "2.54 to 2.58", "contacts_of_bonding_length_between_copies": {"W–W": 72}, "mean_bader_charge_e": 0.02, "work_function_eV": 4.42, "largest_move_of_a_slab_atom_Å": 0.34, "the_last_copy_is_bonded": "W to 1 Si", "the_last_copy's_wavenumbers_cm-1": "99 128 131", "structure_Å": "W -0.04 6.42 2.28; W 9.63 3.21 2.28; W 3.17 9.64 2.28; W 5.62 2.40 2.90; W -0.85 8.83 2.90; W 8.82 5.61 2.90; W 7.92 1.50 0.82; W 1.46 7.94 0.81; W 11.13 4.72 0.82; W 7.89 7.94 0.82; W 4.69 4.72 0.82; W 1.48 1.50 0.82; W 0.72 3.96 1.63; W 10.39 0.74 1.63; W 3.93 7.18 1.63; W 7.16 3.96 1.63; W 3.95 0.74 1.63; W -2.51 7.18 1.63; W 6.40 6.42 2.28; W 3.20 3.20 2.28; W 9.61 9.64 2.28; W 5.59 8.83 2.90; W 2.38 5.61 2.90; W 12.05 2.39 2.90"}}], "denser_layers": "With 25 copies PET-MAD's relaxations left no such layer: a copy rose out of contact with the slab (32 starts). DFT didn't try that count. So the last row is where the search ended, and a real layer may saturate before or after it.", "unevenness": "In rev-vdW-DF2 these counts lie above patches of a thinner and a denser layer: 6 (1.77 eV a cell), 8 (1.78 eV a cell), 10 (1.43 eV a cell), 12 (1.22 eV a cell), 16 (2.27 eV a cell), 18 (2.18 eV a cell). Either the copies gather into islands, or the denser layer rebuilds the face, or the cell or the search missed a lower arrangement.", "lower_structures": ["In rev-vdW-DF2, with 8 in the cell, a start in which one of the slab's atoms left its site ended 0.14 eV a cell lower, so that layer is at best metastable.", "In rev-vdW-DF2, with 10 in the cell, a start in which one of the slab's atoms left its site ended 3.29 eV a cell lower, so that layer is at best metastable.", "In rev-vdW-DF2, with 16 in the cell, a start in which one of the slab's atoms left its site ended 2.00 eV a cell lower, so that layer is at best metastable.", "In rev-vdW-DF2, with 18 in the cell, a start in which one of the slab's atoms left its site ended 0.83 eV a cell lower, so that layer is at best metastable.", "In rev-vdW-DF2, with 23 in the cell, a start in which a copy rose out of contact with the slab ended 0.14 eV a cell lower, so that layer is at best metastable."], "whether_the_methods_agree_on_further_copies": {"margin_eV": 0.05, "on_each_member's_sign": {"agree": 4, "disagree": 0}, "on_each_pair's_order": {"agree": 6, "disagree": 0}}, "doubts": ["Some of these results are doubtful; see the notes after them."], "notes_on_the_results": {"doubts": ["With 8, 10, 12, 16, 18 in the cell, atoms of the slab move by up to 1.7 Å, which the listed structures don't show. So those energies include a lifting of atoms or a rebuilding of the face, which wasn't searched for itself. They can lie several eV a cell above the lowest, so no further copy's energy is listed between such a row and the next."]}, "run_times": ["a search for a fragment's layers with the learned potential PET-MAD (112 atoms): 5,081 s on 16 vCPUs (AMD EPYC).", "anneals by molecular dynamics, and relaxations with a learned potential, and not DFT, 10 runs (85 to 108 atoms): 36 to 79 s each on one shared H100.", "relaxations with a learned potential, and not DFT, 10 runs (85 to 108 atoms): 1 to 2 s each on one shared H100.", "rev-vdW-DF2 relaxation of a slab in our DFT code, 38 runs (84 to 108 atoms): 26 to 522 s each on 16 vCPUs (AMD EPYC).", "rev-vdW-DF2 single point on a slab in our DFT code, with a search for lower electronic states, 12 runs (84 to 108 atoms): 16 to 498 s each on 16 vCPUs (AMD EPYC, Intel Xeon).", "r²SCAN+rVV10 single point on a slab in our DFT code, with a search for lower electronic states, 11 runs (84 to 108 atoms): 82 to 223 s each on 16 vCPUs (AMD EPYC).", "optB88-vdW single point on a slab in our DFT code, with a search for lower electronic states, 11 runs (84 to 108 atoms): 29 to 81 s each on 16 vCPUs (AMD EPYC).", "RPBE single point on a slab in our DFT code, with a search for lower electronic states, 11 runs (84 to 108 atoms): 19 to 73 s each on 16 vCPUs (AMD EPYC).", "rev-vdW-DF2 force constants of an adsorbate by finite differences in our DFT code, 10 runs (85 to 108 atoms): 77 to 203 s each on 16 vCPUs (AMD EPYC)."]}